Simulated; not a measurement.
{"formula": "SrTi(BO3)2", "space_group": "R-3", "property": "electric field gradients and quadrupole couplings", "method": {"name": "r²SCAN", "program": "dft", "known_error": "In our tests on 74 crystals, 83 quadrupole couplings of various elements lay typically 10% from the measured ones, and within 25% four times in five, though small ones can be far off."}, "notes": ["The gradients are for atoms at rest. Vzz is the tensor's principal value of largest size. A coupling is the size of eQVzz/h, for the isotope's tabulated quadrupole moment Q (Stone, IAEA, INDC(NDS)-0833, 2021).", "The remaining notes are on the crystal's structure and ground state.", "In a wide-gap oxide of Ti, V, Nb, Ta, Mo or W, the gap in r²SCAN is typically 0 to 15% below the measured edge of absorption, by our tests."], "caution": "Some of these results are doubtful; see the notes after them.", "values": {"sites": {"Sr": {"Vzz_1e21_V_per_m2": -2.04, "asymmetry": 0.0, "isotope": "87Sr", "quadrupole_coupling_size_MHz": 15.1, "highest_NQR_line_MHz": 2.51}, "Ti": {"Vzz_1e21_V_per_m2": -0.021, "asymmetry": 0.0, "isotope": "49Ti", "quadrupole_coupling_size_MHz": 0.128, "highest_NQR_line_MHz": 0.027}, "B": {"Vzz_1e21_V_per_m2": 2.74, "asymmetry": 0.0, "Vzz_axis": "along c", "isotope": "11B", "quadrupole_coupling_size_MHz": 2.68, "highest_NQR_line_MHz": 1.34}, "O": {"Vzz_1e21_V_per_m2": 5.57, "asymmetry": 0.96, "isotope": "17O", "quadrupole_coupling_size_MHz": 3.45, "highest_NQR_line_MHz": 0.918}}}, "structure": {"cell": {"a": 4.916, "c": 16.144}, "sites": [["Sr", "3a", 0, 0, 0], ["Ti", "3b", 0, 0, 0.5], ["B", "6c", 0, 0, 0.2352], ["O", "18f", 0.026, 0.4291, 0.9045]], "relaxed_in": "r²SCAN", "starting_structure": "a calculated one, made by putting other elements into a structure from the Materials Project or the Crystallography Open Database and relaxing it with the learned potential PET-OMat"}, "ground_state": {"method": "r²SCAN", "program": "dft", "energy_above_hull_meV_per_atom": 8, "magnetic_order": "none"}, "notes_on_the_results": {"notes": ["By Löwdin's projections, B's p orbital along the axis of Vzz holds 0.51 electrons, and the two across it 0.64 each on average. These counts move charge from anions to cations, so they compare only between sites with like neighbours, and to about 0.03 electron. In our tests an imbalance of under 0.2 electron followed the gradient poorly.", "Where the asymmetry is near 1, Vzz's sign and axis say little."]}, "run_times": {"this_property": ["r²SCAN single point with electric field gradients (10 atoms, 432 k-points): 17 s on 4 vCPUs (Intel Xeon).", "r²SCAN single point (10 atoms, 432 k-points): 13 s on 4 vCPUs (AMD EPYC).", "Together these used 2.0 vCPU-minutes."]}}